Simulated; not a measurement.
{"formula": "ZrHSeBr", "space_group": "R3m", "property": "Bader charges", "method": {"name": "r²SCAN+rVV10, with Bader's analysis of the density", "program": "our DFT code", "known_error": "In our tests on over 100 crystals, our DFT code's and VASP's mean charges of an element differed by 0.01 e in the median, and by about 0.3 e at most, in perchlorates, where our DFT code's match a calculation with all the electrons."}, "notes": ["A Bader charge is not an oxidation state: in a salt it's usually smaller, and in an alloy it also counts how the atoms share the space.", "Our own script averages the atoms' charges, and gives any maximum of the density on a bond between two like atoms of a non-metal or metalloid to those atoms.", "The remaining notes are on the crystal's structure and ground state.", "The gap in r²SCAN+rVV10 is typically 20 to 30% too narrow, by our tests."], "values": {"mean_charges_e": {"Zr": 2.01, "H": -0.55, "Se": -0.87, "Br": -0.59}, "mean_basin_volumes_Å3": {"Zr": 12.3, "H": 5.7, "Se": 29.4, "Br": 28.9}}, "structure": {"cell": {"a": 3.594, "c": 20.467}, "sites": [["Zr", "3a", 0, 0, 0], ["H", "3a", 0, 0, 0.3373], ["Se", "3a", 0, 0, 0.5824], ["Br", "3a", 0, 0, 0.7605]], "relaxed_in": "r²SCAN+rVV10", "starting_structure": "a calculated one from the Alexandria database"}, "ground_state": {"method": "r²SCAN+rVV10", "program": "our DFT code", "energy_above_hull_meV_per_atom": 0, "magnetic_order": "none"}, "run_times": {"this_property": ["Our DFT code, r²SCAN+rVV10 single point with Bader charges (4 atoms, 578 k-points): 6 s on 4 vCPUs (AMD EPYC)."]}}